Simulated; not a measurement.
{"formula": "K2U2PuSe6", "space_group": "C2/m", "property": "magnetic ground state among collinear orders", "method": {"name": "r²SCAN+rVV10", "program": "dft", "known_error": "On compounds of Ce, Yb and the actinides in our tests, it told rightly whether a magnet has a net moment or is an antiferromagnet in 29 of 41, and gave moments to 30 of 43 that have no magnetic order."}, "notes": ["The moments are spins alone, and a site's is that within a sphere whose radius is about 0.4 of its atom's shortest bond.", "A label such as Se1 counts that element's sites, in the structure's order.", "The values with spin–orbit coupling rest on a further run, with no atom moved and the spins started along c. All the others leave it out. A small change in an actinide's spin doesn't show that the coupling matters little.", "A partly filled 5f shell has several states in r²SCAN, and a calculation can end in one that is up to 0.1 eV per atom above the lowest, with another gap and another ranking of the magnetic orders.", "The moments on uranium and plutonium are the spins alone, without the orbital moment, which opposes the spin and is usually as large or larger. The real moments on uranium and plutonium, and their order, may be quite different, or they may vanish. With five 5f electrons plutonium's real moment is about 1 μB at most, and with six it is zero, so a larger spin here doesn't mean a larger real moment.", "r²SCAN puts the filled 5f levels of uranium and plutonium too high and the empty ones too low, so the real gap may be much wider than r²SCAN's.", "The ground state's band edges weren't searched for again with spin–orbit coupling, so its gap with that may be too wide. The ground state's two gaps alone don't show whether spin–orbit coupling has inverted the bands."], "caution": "Some of these results are doubtful; see the notes after them.", "structure": {"cell": {"a": 7.371, "b": 12.686, "c": 7.997, "beta": 107.7}, "sites": [["K", "4g", 0, 0.1658, 0], ["U", "4h", 0, 0.334, 0.5], ["Pu", "2c", 0, 0, 0.5], ["Se", "4i", 0.2693, 0, 0.2946], ["Se", "8j", 0.2339, 0.1699, 0.7058]], "relaxed_in": "r²SCAN+rVV10", "starting_structure": "a calculated one from the Alexandria database"}, "values": {"magnetic_order": "antiferromagnetic", "net_moment_μB_per_formula_unit": 0.0, "site_moments_μB": {"U": [2.35, -2.35], "Pu": [4.85, -4.85], "Se1": [0.07, -0.07], "Se2": [0.07, -0.07]}, "with_spin_orbit": {"sizes_of_spin_moments_μB": {"U": 2.2, "Pu": 4.69}}, "without_it_on_the_same_k_points": {"sizes_of_spin_moments_μB": {"U": 2.35, "Pu": 4.84}}}, "ground_state": {"method": "r²SCAN+rVV10", "program": "dft", "energy_above_hull_meV_per_atom": 16}, "notes_on_the_results": {"notes": ["By their coarse meshes of k-points, the list's energies can be several meV off.", "Spins are parallel out to 7.37 Å, and opposed in all of the Pu–Pu pairs at 8.00 Å and in all of the Pu–U pairs at 8.00 Å. The spins form alternating (001) layers, 7.6 Å apart.", "This is the lowest state found from 13 collinear starts. The list's distances and energies, per U or Pu atom, are from rougher runs with fewer k-points, on the structure relaxed from parallel spins. With the two compared states relaxed and with the full k-points, this state lies 25 meV per U or Pu atom below the state that parallel spins led to. Some spins of a parallel start turned over by themselves, so there is no relaxed parallel state to compare with. The list leaves out further states, from −29 up."]}}